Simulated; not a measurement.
{"formula": "Sr3Ga2Al", "space_group": "P2_1/c", "property": "relaxed structure and formation energy", "method": {"name": "r²SCAN", "program": "dft", "known_error": "On alloys and other crystals with few anions or none in our tests, it missed measured formation enthalpies by 0.05 eV per atom and volumes by 1.5% on average. Its competing phases and elements may have used any of our builds. Put on one zero, their energies agreed within 0.13 meV per atom in nine of ten, but about one magnetic run in fifty ended in another state."}, "notes": ["A learned potential took the relaxation's first steps, and DFT finished it. No distortion of lower symmetry was looked for, except any that an order of spins or orbitals brings, so the crystal may be unstable against one.", "The hull is built from a list of measured and predicted phases of these elements, in the same method. Most of those were relaxed by a learned potential and then loosely by DFT, which in a few left the potential's cell as it was.", "The states at the Fermi level are averaged over about 0.1 eV.", "A label such as Sr1 counts that element's sites, in the structure's order.", "The formation energy is relative to fcc Sr (ferromagnetic in r²SCAN, unlike the real metal; the moments lower that metal by about 8 meV per Sr atom), α-Ga and fcc Al.", "Our list of phases has no other structure of this formula, so none was compared."], "values": {"formation_energy_eV_per_atom": -0.36, "energy_above_hull_meV_per_atom": 67, "cohesive_energy_eV_per_atom": 2.8, "band_gap_eV": 0.0, "states_at_fermi_level_per_eV_per_atom": 0.5, "unenhanced_sommerfeld_coefficient_mJ_per_K2_per_mol_of_atoms": 1.18, "density_g_per_cm3": 3.91, "volume_Å3_per_atom": 30.37, "magnetic_order": "none", "dimensions_of_bonding": 3, "is_polar": false, "nearest_neighbours_Å": {"Ga–Al": 2.56, "Ga–Ga": 2.64, "Sr–Ga": 3.18}, "neighbours": {"Sr1": "3 Ga (1 at 3.27, 1 at 3.44 and 1 at 3.45 Å), 3 Al (1 at 3.32, 1 at 3.48 and 1 at 3.60 Å) and 6 Sr at 3.80 to 4.17 Å", "Sr2": "5 Ga at 3.18 to 3.46 Å, 1 Al at 3.38 Å and 6 Sr at 3.84 to 3.94 Å", "Sr3": "4 Ga at 3.23 to 3.39 Å, 2 Al at 3.29 and 3.32 Å and 6 Sr at 3.77 to 4.17 Å", "Ga1": "1 Al at 2.56 Å, 1 Ga at 2.64 Å (Al–Ga–Ga 62°) and 6 Sr at 3.18 to 3.45 Å", "Ga2": "1 Ga at 2.64 Å, 1 Al at 2.68 Å (Ga–Ga–Al 57°) and 6 Sr at 3.23 to 3.46 Å", "Al": "2 Ga at 2.56 and 2.68 Å (60° apart), 1 Al at 3.20 Å and 6 Sr at 3.29 to 3.60 Å"}, "lowest_mixture_of_other_formulas": [{"formula": "Sr8Ga7", "space_group": "P2_13", "share_of_atoms": 0.678, "formation_energy_eV_per_atom": -0.481, "structure_is_from": "the Materials Project"}, {"formula": "Sr4Al5", "space_group": "P6_3/mmc", "share_of_atoms": 0.254, "formation_energy_eV_per_atom": -0.282, "structure_is_by_analogy": true}, {"formula": "Sr3Ga2Al3", "space_group": "P6_3/mmc", "share_of_atoms": 0.068, "formation_energy_eV_per_atom": -0.426, "structure_is_by_analogy": true}], "energy_above_that_mixture_meV_per_atom": 67}, "structure": {"cell": {"a": 7.387, "b": 9.04, "c": 10.917, "beta": 91.4}, "sites": [["Sr", "4e", 0.1559, 0.235, 0.13], ["Sr", "4e", 0.3088, 0.5288, 0.3776], ["Sr", "4e", 0.3338, 0.5362, 0.8698], ["Ga", "4e", 0.0801, 0.6217, 0.6287], ["Ga", "4e", 0.3977, 0.7456, 0.1248], ["Al", "4e", 0.0841, 0.5964, 0.1105]], "relaxed_in": "r²SCAN", "before_relaxation": {"source": "a calculated one from the Alexandria database", "space_group": "P2_1/c", "cell": {"a": 7.398, "b": 9.134, "c": 10.943, "beta": 90.86}, "sites": [["Sr", "4e", 0.1591, 0.241, 0.1282], ["Sr", "4e", 0.3124, 0.532, 0.377], ["Sr", "4e", 0.3301, 0.5354, 0.8711], ["Ga", "4e", 0.0795, 0.6147, 0.6281], ["Ga", "4e", 0.4026, 0.7476, 0.1245], ["Al", "4e", 0.0835, 0.6008, 0.1148]]}}, "notes_on_the_results": {"notes": ["No lower state came from starting with parallel or opposed spins."]}, "run_times": {"relaxation_and_ground_state": ["The learned potential PET-MAD, first guess at the structure, which DFT may not use (24 atoms): 11 s on 4 vCPUs (AMD EPYC).", "r²SCAN single point, 15 runs: from 8 s (24 atoms, 48 k-points, light settings) to 78 s (24 atoms, 54 k-points, spin-polarised, light settings) on 16 vCPUs, summing to 10 min.", "r²SCAN relaxation (24 atoms, 48 k-points, 6 steps): 42 s on 16 vCPUs (AMD EPYC).", "r²SCAN single point with band energies (24 atoms, 72 k-points, bands at 127 k-points): 50 s on 16 vCPUs (Intel Xeon).", "Together these used 3.2 vCPU-hours."]}}